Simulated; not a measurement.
{"formula": "CrNi5Pt6", "space_group": "Immm", "property": "relaxed structure and formation energy", "method": {"name": "r²SCAN", "program": "dft", "known_error": "On magnetic metals in our tests, it missed measured formation enthalpies by 0.08 eV per atom and volumes by 2% on average. Its competing phases and elements may have used any of our builds. Put on one zero, their energies agreed within 0.13 meV per atom in nine of ten, but about one magnetic run in fifty ended in another state."}, "notes": ["A learned potential took the relaxation's first steps, and DFT finished it. No distortion of lower symmetry was looked for, except any that an order of spins or orbitals brings, so the crystal may be unstable against one.", "The values with spin–orbit coupling rest on a further run, with no atom moved and the spins started along c. All the others leave it out.", "The hull is built from a list of measured and predicted phases of these elements, in the same method. Most of those were relaxed by a learned potential and then loosely by DFT, which in a few left the potential's cell as it was.", "In our tests the cohesive energies of 22 transition metals missed by 0.4 eV per atom on average, and a compound carries its elements' errors in proportion.", "The states at the Fermi level are averaged over about 0.1 eV.", "A label such as Ni1 counts that element's sites, in the structure's order.", "The formation energy is relative to antiferromagnetic bcc Cr, ferromagnetic fcc Ni and fcc Pt.", "Our list of phases has no other structure of this formula, so none was compared.", "r²SCAN puts the magnetic metals Cr, Fe and Co too low in energy beside many of their compounds, so one that has been made can seem unstable, most of all where that element is among its competing phases. In our tests, the formation energies of CoSb, Co₂P, Zr₂Co, HfCo₂, FeGe, FeSi and Cr₃Si lay about 0.1 to 0.2 eV per atom above measured ones, but those of Pt's alloys with Cr or Fe (CrPt₃, FePt, FePt₃ and Fe₃Pt) lay about as far below.", "r²SCAN can give a metal moments that are too large, or that the real one lacks, and can choose the wrong order."], "values": {"formation_energy_eV_per_atom": -0.185, "energy_above_hull_meV_per_atom": 10, "cohesive_energy_eV_per_atom": 5.25, "band_gap_eV": 0.0, "states_at_fermi_level_per_eV_per_atom": 1.02, "unenhanced_sommerfeld_coefficient_mJ_per_K2_per_mol_of_atoms": 2.41, "density_g_per_cm3": 15.77, "volume_Å3_per_atom": 13.3, "magnetic_order": "ferrimagnetic", "kind_of_order_is_decided_in_this_method": true, "net_moment_μB_per_formula_unit": 2.94, "formation_energy_with_spin_orbit_eV_per_atom": -0.177, "band_gap_with_spin_orbit_eV": 0.0, "states_at_fermi_level_with_spin_orbit_per_eV_per_atom": 1.03, "dimensions_of_bonding": 3, "is_polar": false, "nearest_neighbours_Å": {"Ni–Pt": 2.61, "Cr–Pt": 2.65}, "neighbours": {"Cr": "8 Pt (4 at 2.65 and 4 at 2.66 Å) and 4 Ni at 2.70 Å [cuboctahedron]", "Ni1": "8 Pt (4 at 2.61 and 4 at 2.63 Å) and 4 Ni at 2.74 Å [cuboctahedron]", "Ni2": "8 Pt (6 at 2.62 and 2 at 2.63 Å) and 4 Ni (2 at 2.71 and 2 at 2.74 Å) [cuboctahedron]", "Ni3": "8 Pt (2 at 2.63 and 6 at 2.65 Å), 2 Cr at 2.70 Å and 2 Ni at 2.71 Å [cuboctahedron]", "Pt1": "6 Ni (2 at 2.61, 2 at 2.63 and 2 at 2.65 Å), 2 Cr at 2.66 Å and 4 Pt at 2.72 Å [cuboctahedron]", "Pt2": "7 Ni (3 at 2.62, 2 at 2.63 and 2 at 2.65 Å), 1 Cr at 2.65 Å and 4 Pt (2 at 2.71 and 2 at 2.72 Å) [cuboctahedron]"}, "shortest_distances_of_other_pairs_Å": {"Cr–Cr": 3.84}, "lowest_mixture_of_other_formulas": [{"formula": "NiPt", "space_group": "P4/mmm", "share_of_atoms": 0.583, "formation_energy_eV_per_atom": -0.132, "structure_is_from": "the Materials Project"}, {"formula": "CrPt2", "space_group": "I4/mmm", "share_of_atoms": 0.25, "formation_energy_eV_per_atom": -0.413, "structure_is_from": "our own calculations"}, {"formula": "Ni3Pt", "space_group": "Pm-3m", "share_of_atoms": 0.167, "formation_energy_eV_per_atom": -0.09, "structure_is_from": "the Materials Project"}], "energy_above_that_mixture_meV_per_atom": 10}, "structure": {"cell": {"a": 3.837, "b": 7.21, "c": 11.536}, "sites": [["Cr", "2a", 0, 0, 0], ["Ni", "2d", 0.5, 0, 0.5], ["Ni", "4i", 0, 0, 0.331], ["Ni", "4j", 0.5, 0, 0.1653], ["Pt", "4h", 0, 0.2449, 0.5], ["Pt", "8l", 0, 0.2526, 0.1673]], "relaxed_in": "r²SCAN", "before_relaxation": {"source": "a calculated one from the Alexandria database", "space_group": "Immm", "cell": {"a": 3.852, "b": 7.318, "c": 11.51}, "sites": [["Cr", "2a", 0, 0, 0], ["Ni", "2d", 0.5, 0, 0.5], ["Ni", "4i", 0, 0, 0.336], ["Ni", "4j", 0.5, 0, 0.1659], ["Pt", "4h", 0, 0.2528, 0.5], ["Pt", "8l", 0, 0.2484, 0.1669]]}}, "run_times": {"relaxation_and_ground_state": ["The learned potential PET-OMat, first guess at the structure, which DFT may not use (12 atoms): 10 s on 4 vCPUs (AMD EPYC).", "r²SCAN single point, 2 runs (12 atoms): 17 s (300 k-points, light settings) and 19 s (72 k-points, spin-polarised) on 4 vCPUs.", "r²SCAN single point, 11 runs (spin-polarised): from 9 s (12 atoms, 300 k-points, light settings) to 98 s (24 atoms, 180 k-points, light settings) on 16 vCPUs, summing to 7.0 min.", "r²SCAN relaxation, 4 runs (spin-polarised): from 24 s (12 atoms, 288 k-points, 5 steps) to 1.7 min (24 atoms, 288 k-points, 4 steps) on 16 vCPUs (AMD EPYC), summing to 3.9 min.", "r²SCAN single point with band energies (12 atoms, 540 k-points, bands at 233 k-points, spin-polarised): 63 s on 16 vCPUs (Intel Xeon).", "r²SCAN single point with density of states (12 atoms, 135 k-points, 1,080-point k-mesh for the density of states, spin-polarised): 30 s on 16 vCPUs (AMD EPYC).", "r²SCAN+SOC single point with density of states (12 atoms, 135 k-points, 1,080-point k-mesh for the density of states): 81 s on 16 vCPUs (Intel Xeon).", "Together these used 3.7 vCPU-hours."]}}